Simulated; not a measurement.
{"material": "amorphous Al₀.₈Si₀.₂O₁.₃₇N₀.₁₅ on GaAs", "family": "amorphous insulators on silicon, germanium and other cubic channels", "design": {"channel": "GaAs", "host": "Al", "guest": "Si", "share": 0.2, "nitrogen": 0.1}, "what": "one periodic stack of amorphous Al₀.₈Si₀.₂O₁.₃₇N₀.₁₅ and GaAs(001), with two interfaces", "formula": "Al48Ga48As40N10O93Si12", "method": "A stack is periodic, with two abrupt interfaces on GaAs(001), and has no native oxide, interlayer, hydrogen or fixed charge. Both of the channel's faces end in Ga. The insulator has just enough extra anions to take the electrons of the faces' cut bonds. The insulator was melted and quenched between the faces by the learned potential PET-MAD, with every mass set to 25 u, under restraints that keep the channel whole, its back bonds free of anions, the anions apart and the film unpolarised. Then r²SCAN relaxed it for up to about eight steps at one k-point, with the channel's inner planes held, and lined up the two sides by the potentials at their atoms. The insulator's edges are medians over 6 cells of the glass alone, which PET-MAD quenched and r²SCAN relaxed. They are from PBE0 with 1/ε∞ of exact exchange, in one snapshot of PET-MAD's zero-point and 300 K vibrations. The channel's edges are HSE06's at r²SCAN's lattice, with the valence edge raised as spin–orbit coupling raises r²SCAN's. The code is our DFT code, but for the channel's lattice and spin–orbit shift and the glass's ε∞, which are VASP's.", "check_against_measurements": {"summary": "This method failed its check, against internal photoemission from one group on 12 channels and photoemission from seven groups on silicon. Between channels, a change in the insulator's conduction edge over the channel's valence edge was 0.68 eV off (root mean square), where 0.5 was allowed and predicting no change gives 0.70. A change of insulator was 0.69 eV off for electrons, against 0.64, and 0.87 for holes, against 0.92. Without silica, both were about twice as far off as predicting no change. Against internal photoemission, the conduction edges of insulators other than silica lay 0.5 eV too low on silicon, on average, and 0.5 eV too high on germanium. Barriers for holes were 0.7 eV too high on average, and Al₂O₃'s and HfO₂'s on silicon 0.9 to 2.3 eV too high. Nine of the alloy channels weren't compared, SiGe among them. The channel's gap, which the barrier for electrons subtracts, is unchecked, as are the density, the permittivity and the bonds.", "properties": {}}, "caveats": ["The potential feels no long-range field, and it sets where the ions near the interface end up, and so the interface's dipole. Melting eight pairs again in r²SCAN moved their mean barriers by up to 0.7 eV, and the standard errors leave that out.", "A stack has a gap if r²SCAN gives it over 0.3 eV at its one k-point. The others are averaged in, and the mean is unsound if they are the majority.", "By our own rule, a cell is partly crystallised if its cations' strongest Bragg peak is over half a perfect crystal's. Glassy ones have 0.15 to 0.4 of it, and some lie between.", "The hybrid's gaps of these glasses can miss those of real films by about 2 eV either way. Silica's is 9.9 eV against a measured 8.9 (Afanas'ev and Stesmans, 2000)."], "against_photoemission": "This very pair wasn't compared. In the check's Al₂O₃ on GaAs, the insulator's conduction edge over the channel's valence edge is 0.12 eV below one group's measured value, and the barrier for holes is 1.19 eV above what follows from that group's gap of the insulator. Nitrogen moves the valence edge, and this design may miss by another amount.", "this_stack": {"electron_barrier_ev": 2.075, "hole_barrier_ev": 3.715, "r2scan_gap_at_one_k_point_ev": 1.095}, "mean_of_all_stacks": {"electron_barrier_ev": 2.447, "hole_barrier_ev": 3.341, "percent_with_a_gap": 100.0}, "partly_crystallised": false, "strongest_bragg_peak_of_the_cations": 0.169, "mean_atom_of_the_channel_faces": {"bonds_to_insulator_anions": 2.062, "bonds_to_insulator_cations": 0.188, "bonds_along_the_face": 0.0, "share_with_under_four_bonds": 0.0}, "largest_force_left_ev_angstrom": 0.112, "quench_ps": 13.8, "structure_from_learned_potential": {"lattice_angstrom": [[11.336, 0.0, 0.0], [0.0, 11.336, 0.0], [0.0, 0.0, 32.539]], "sites_fractional": [["Ga", 0.0091, 0.0217, 0.4339], ["Ga", 0.2409, 0.2075, 0.4448], ["Ga", 0.9983, 0.486, 0.4263], ["Ga", 0.2028, 0.7142, 0.4319], ["Ga", 0.5345, 0.0573, 0.4455], ["Ga", 0.7458, 0.2439, 0.4317], ["Ga", 0.4967, 0.5195, 0.4433], ["Ga", 0.7159, 0.7556, 0.433], ["As", 0.1397, 0.3652, 0.3914], ["As", 0.3817, 0.1276, 0.3948], ["As", 0.1108, 0.871, 0.3914], ["As", 0.3664, 0.6223, 0.3946], ["As", 0.6157, 0.3836, 0.3972], ["As", 0.8731, 0.1265, 0.3875], ["As", 0.6077, 0.8927, 0.3931], ["As", 0.8656, 0.631, 0.3948], ["Ga", 0.0052, 0.2526, 0.3482], ["Ga", 0.2521, 0.9991, 0.3507], ["Ga", 0.9918, 0.7485, 0.3477], ["Ga", 0.2491, 0.4962, 0.3482], ["Ga", 0.4962, 0.2539, 0.3499], ["Ga", 0.7465, 0.9975, 0.3481], ["Ga", 0.4969, 0.7522, 0.3498], ["Ga", 0.7467, 0.5016, 0.3502], ["As", 0.125, 0.125, 0.3048], ["As", 0.375, 0.375, 0.3048], ["As", 0.125, 0.625, 0.3048], ["As", 0.375, 0.875, 0.3048], ["As", 0.625, 0.125, 0.3048], ["As", 0.875, 0.375, 0.3048], ["As", 0.625, 0.625, 0.3048], ["As", 0.875, 0.875, 0.3048], ["Ga", 0.0, 0.0, 0.2613], ["Ga", 0.25, 0.25, 0.2613], ["Ga", 0.0, 0.5, 0.2613], ["Ga", 0.25, 0.75, 0.2613], ["Ga", 0.5, 0.0, 0.2613], ["Ga", 0.75, 0.25, 0.2613], ["Ga", 0.5, 0.5, 0.2613], ["Ga", 0.75, 0.75, 0.2613], ["As", 0.125, 0.375, 0.2177], ["As", 0.375, 0.125, 0.2177], ["As", 0.125, 0.875, 0.2177], ["As", 0.375, 0.625, 0.2177], ["As", 0.625, 0.375, 0.2177], ["As", 0.875, 0.125, 0.2177], ["As", 0.625, 0.875, 0.2177], ["As", 0.875, 0.625, 0.2177], ["Ga", 0.0, 0.25, 0.1742], ["Ga", 0.25, 0.0, 0.1742], ["Ga", 0.0, 0.75, 0.1742], ["Ga", 0.25, 0.5, 0.1742], ["Ga", 0.5, 0.25, 0.1742], ["Ga", 0.75, 0.0, 0.1742], ["Ga", 0.5, 0.75, 0.1742], ["Ga", 0.75, 0.5, 0.1742], ["As", 0.125, 0.125, 0.1306], ["As", 0.375, 0.375, 0.1306], ["As", 0.125, 0.625, 0.1306], ["As", 0.375, 0.875, 0.1306], ["As", 0.625, 0.125, 0.1306], ["As", 0.875, 0.375, 0.1306], ["As", 0.625, 0.625, 0.1306], ["As", 0.875, 0.875, 0.1306], ["Ga", 0.0099, 0.9928, 0.088], ["Ga", 0.2498, 0.2484, 0.087], ["Ga", 0.9997, 0.5108, 0.0835], ["Ga", 0.2477, 0.7496, 0.0897], ["Ga", 0.5048, 0.0072, 0.0837], ["Ga", 0.7483, 0.2486, 0.09], ["Ga", 0.5084, 0.4941, 0.0894], ["Ga", 0.7552, 0.7502, 0.0837], ["As", 0.1419, 0.3883, 0.0425], ["As", 0.3749, 0.1363, 0.0406], ["As", 0.138, 0.8739, 0.0418], ["As", 0.3849, 0.6312, 0.0526], ["As", 0.6334, 0.3724, 0.0459], ["As", 0.8869, 0.1305, 0.0504], ["As", 0.6511, 0.8926, 0.0386], ["As", 0.8808, 0.6375, 0.0333], ["Ga", 0.9905, 0.2775, 0.0101], ["Ga", 0.2793, 0.9855, 0.9979], ["Ga", 0.0044, 0.7933, 0.9891], ["Ga", 0.2883, 0.5072, 0.0023], ["Ga", 0.4906, 0.2806, 0.9985], ["Ga", 0.8065, 0.0145, 0.9945], ["Ga", 0.4929, 0.7727, 0.0122], ["Ga", 0.7635, 0.4802, 0.9984], ["Al", 0.7168, 0.5641, 0.6323], ["O", 0.9778, 0.8525, 0.8666], ["Al", 0.0872, 0.6131, 0.5107], ["Si", 0.2892, 0.1216, 0.7493], ["O", 0.5541, 0.3943, 0.7824], ["Al", 0.4361, 0.8052, 0.9332], ["O", 0.493, 0.0229, 0.5605], ["O", 0.0958, 0.2901, 0.5902], ["Si", 0.6295, 0.7012, 0.5055], ["O", 0.9381, 0.6007, 0.8706], ["N", 0.7619, 0.7882, 0.8396], ["Al", 0.2867, 0.855, 0.7284], ["O", 0.9973, 0.7565, 0.6596], ["O", 0.5937, 0.6607, 0.6364], ["Al", 0.0718, 0.5011, 0.8682], ["N", 0.6236, 0.7866, 0.7676], ["Al", 0.8655, 0.6622, 0.5471], ["Al", 0.7912, 0.5652, 0.7297], ["O", 0.3323, 0.891, 0.5431], ["O", 0.8306, 0.2177, 0.6649], ["O", 0.3476, 0.5703, 0.6581], ["Si", 0.2309, 0.8121, 0.5194], ["O", 0.4376, 0.4903, 0.4997], ["O", 0.8741, 0.8271, 0.56], ["Al", 0.9916, 0.2554, 0.4756], ["O", 0.4132, 0.5619, 0.5859], ["O", 0.9854, 0.7259, 0.7922], ["Al", 0.9225, 0.734, 0.8995], ["O", 0.1428, 0.1266, 0.7566], ["O", 0.6617, 0.4896, 0.9573], ["Al", 0.1109, 0.8781, 0.6669], ["O", 0.3154, 0.174, 0.7044], ["Al", 0.9704, 0.2268, 0.555], ["Al", 0.7797, 0.2817, 0.6187], ["O", 0.3626, 0.2088, 0.7793], ["Si", 0.0465, 0.0577, 0.9424], ["Si", 0.6234, 0.1117, 0.9298], ["O", 0.2987, 0.275, 0.4948], ["N", 0.7747, 0.5845, 0.789], ["O", 0.4393, 0.3277, 0.638], ["O", 0.0655, 0.2255, 0.6667], ["O", 0.5275, 0.1738, 0.9591], ["Al", 0.5176, 0.5296, 0.9501], ["O", 0.5999, 0.8437, 0.6944], ["Al", 0.9582, 0.1345, 0.6857], ["Si", 0.0949, 0.3379, 0.6383], ["Al", 0.7654, 0.9185, 0.5804], ["O", 0.4973, 0.6842, 0.9641], ["Si", 0.9283, 0.9916, 0.8673], ["O", 0.0811, 0.3495, 0.7498], ["O", 0.6146, 0.2853, 0.7], ["N", 0.4362, 0.828, 0.6199], ["Al", 0.9446, 0.4718, 0.5904], ["O", 0.9868, 0.0812, 0.5731], ["Al", 0.8208, 0.0901, 0.7815], ["Al", 0.1219, 0.0125, 0.5717], ["Al", 0.4833, 0.8616, 0.5648], ["O", 0.7153, 0.0117, 0.7521], ["Al", 0.0677, 0.6852, 0.7463], ["N", 0.2309, 0.6672, 0.5324], ["O", 0.8355, 0.5872, 0.5975], ["O", 0.4122, 0.0423, 0.4805], ["O", 0.2925, 0.7726, 0.9181], ["Si", 0.6888, 0.7085, 0.8051], ["O", 0.8818, 0.1948, 0.5089], ["O", 0.1882, 0.578, 0.7414], ["O", 0.3138, 0.3701, 0.5647], ["O", 0.6059, 0.9715, 0.9243], ["Al", 0.3451, 0.4393, 0.6154], ["Al", 0.0118, 0.2353, 0.8669], ["Al", 0.9596, 0.5983, 0.6689], ["O", 0.403, 0.8869, 0.9802], ["Al", 0.2026, 0.2724, 0.5437], ["Al", 0.9202, 0.5948, 0.8155], ["O", 0.8214, 0.8313, 0.7196], ["O", 0.6036, 0.6362, 0.4605], ["O", 0.9534, 0.9582, 0.9677], ["O", 0.4121, 0.4427, 0.7276], ["O", 0.7066, 0.3907, 0.8502], ["Al", 0.3263, 0.5684, 0.713], ["O", 0.9048, 0.9677, 0.482], ["O", 0.7325, 0.0486, 0.5507], ["O", 0.1101, 0.8925, 0.5333], ["O", 0.7546, 0.1326, 0.9561], ["Al", 0.8565, 0.2476, 0.9413], ["O", 0.421, 0.4277, 0.9794], ["O", 0.1643, 0.9292, 0.615], ["Al", 0.6088, 0.8239, 0.6368], ["N", 0.0939, 0.1441, 0.4564], ["O", 0.8686, 0.3582, 0.9798], ["Si", 0.7323, 0.2536, 0.858], ["O", 0.286, 0.4349, 0.8018], ["O", 0.9953, 0.187, 0.96], ["Si", 0.6939, 0.8809, 0.7349], ["Al", 0.1554, 0.4567, 0.7769], ["Al", 0.5815, 0.2963, 0.647], ["O", 0.9909, 0.5442, 0.5463], ["O", 0.4704, 0.5337, 0.9], ["O", 0.8736, 0.33, 0.5813], ["O", 0.6323, 0.8428, 0.581], ["O", 0.2092, 0.6064, 0.9695], ["N", 0.025, 0.0812, 0.8909], ["Al", 0.962, 0.8643, 0.5162], ["O", 0.5273, 0.2548, 0.5381], ["Al", 0.3211, 0.9459, 0.6311], ["N", 0.675, 0.1265, 0.4652], ["Al", 0.542, 0.7177, 0.7261], ["Al", 0.5979, 0.1377, 0.5614], ["O", 0.9071, 0.3634, 0.4501], ["Si", 0.1907, 0.6768, 0.9268], ["O", 0.9128, 0.9923, 0.8138], ["Al", 0.3644, 0.0473, 0.5297], ["O", 0.7968, 0.7778, 0.9251], ["Al", 0.8801, 0.861, 0.6713], ["O", 0.1122, 0.5832, 0.4579], ["O", 0.7977, 0.9941, 0.8846], ["O", 0.07, 0.3611, 0.887], ["Al", 0.6589, 0.4748, 0.8103], ["Al", 0.7787, 0.2719, 0.7138], ["O", 0.1781, 0.033, 0.9571], ["Al", 0.416, 0.3447, 0.5218], ["N", 0.9045, 0.1757, 0.7402], ["O", 0.2314, 0.1119, 0.5499], ["O", 0.6112, 0.5782, 0.7214], ["O", 0.7213, 0.6262, 0.5316], ["O", 0.1338, 0.8107, 0.7267], ["O", 0.9663, 0.7154, 0.5039], ["O", 0.8561, 0.2576, 0.8874], ["O", 0.753, 0.182, 0.8167], ["O", 0.5384, 0.7861, 0.8904], ["O", 0.802, 0.6006, 0.6752], ["O", 0.6953, 0.8177, 0.4874], ["Al", 0.7916, 0.0722, 0.4989], ["O", 0.2427, 0.8238, 0.4708], ["O", 0.9569, 0.5961, 0.7247], ["Al", 0.3257, 0.2192, 0.6552], ["O", 0.0506, 0.7369, 0.9367], ["O", 0.0063, 0.2221, 0.8143], ["O", 0.7656, 0.8934, 0.6362], ["O", 0.0679, 0.3072, 0.519], ["O", 0.9844, 0.981, 0.6755], ["O", 0.1747, 0.5963, 0.8875], ["O", 0.3228, 0.9814, 0.755], ["O", 0.3482, 0.0949, 0.6262], ["O", 0.0479, 0.5059, 0.813], ["O", 0.5838, 0.6155, 0.8255], ["Al", 0.7023, 0.8662, 0.8931], ["Al", 0.3824, 0.6055, 0.5342], ["Al", 0.435, 0.6651, 0.6264], ["O", 0.4983, 0.7228, 0.5291], ["Si", 0.0387, 0.223, 0.7658], ["Al", 0.3949, 0.3584, 0.7774], ["O", 0.3848, 0.7187, 0.7261], ["O", 0.6491, 0.1965, 0.6108], ["O", 0.6887, 0.4086, 0.6329], ["O", 0.265, 0.8993, 0.6782], ["Al", 0.9028, 0.8346, 0.817], ["N", 0.0168, 0.4675, 0.6408], ["Al", 0.578, 0.4236, 0.7285], ["O", 0.759, 0.4123, 0.7333], ["O", 0.2366, 0.356, 0.646], ["O", 0.6376, 0.1938, 0.8892], ["Al", 0.5146, 0.6458, 0.8713]]}, "structure_after_r2scan": {"lattice_angstrom": [[11.336, 0.0, 0.0], [0.0, 11.336, 0.0], [0.0, 0.0, 32.539]], "sites_fractional": [["Ga", 0.0147, 0.0111, 0.4337], ["Ga", 0.267, 0.1595, 0.4541], ["Ga", 0.9991, 0.4783, 0.4245], ["Ga", 0.2043, 0.7062, 0.4314], ["Ga", 0.5347, 0.0567, 0.443], ["Ga", 0.7564, 0.241, 0.4332], ["Ga", 0.4988, 0.5117, 0.4429], ["Ga", 0.7165, 0.7515, 0.4324], ["As", 0.1408, 0.3592, 0.3909], ["As", 0.3854, 0.1297, 0.3925], ["As", 0.115, 0.8648, 0.3906], ["As", 0.368, 0.6158, 0.3944], ["As", 0.6213, 0.378, 0.398], ["As", 0.8777, 0.1206, 0.3878], ["As", 0.6072, 0.8888, 0.3931], ["As", 0.866, 0.6279, 0.3954], ["Ga", 0.0047, 0.2521, 0.3481], ["Ga", 0.253, 0.9982, 0.3506], ["Ga", 0.9909, 0.7459, 0.3476], ["Ga", 0.2454, 0.4932, 0.3482], ["Ga", 0.501, 0.2565, 0.349], ["Ga", 0.7462, 0.9962, 0.3484], ["Ga", 0.4951, 0.7493, 0.3501], ["Ga", 0.7465, 0.5004, 0.3502], ["As", 0.125, 0.125, 0.3048], ["As", 0.375, 0.375, 0.3048], ["As", 0.125, 0.625, 0.3048], ["As", 0.375, 0.875, 0.3048], ["As", 0.625, 0.125, 0.3048], ["As", 0.875, 0.375, 0.3048], ["As", 0.625, 0.625, 0.3048], ["As", 0.875, 0.875, 0.3048], ["Ga", 0.0, 0.0, 0.2613], ["Ga", 0.25, 0.25, 0.2613], ["Ga", 0.0, 0.5, 0.2613], ["Ga", 0.25, 0.75, 0.2613], ["Ga", 0.5, 0.0, 0.2613], ["Ga", 0.75, 0.25, 0.2613], ["Ga", 0.5, 0.5, 0.2613], ["Ga", 0.75, 0.75, 0.2613], ["As", 0.125, 0.375, 0.2177], ["As", 0.375, 0.125, 0.2177], ["As", 0.125, 0.875, 0.2177], ["As", 0.375, 0.625, 0.2177], ["As", 0.625, 0.375, 0.2177], ["As", 0.875, 0.125, 0.2177], ["As", 0.625, 0.875, 0.2177], ["As", 0.875, 0.625, 0.2177], ["Ga", 0.0, 0.25, 0.1742], ["Ga", 0.25, 0.0, 0.1742], ["Ga", 0.0, 0.75, 0.1742], ["Ga", 0.25, 0.5, 0.1742], ["Ga", 0.5, 0.25, 0.1742], ["Ga", 0.75, 0.0, 0.1742], ["Ga", 0.5, 0.75, 0.1742], ["Ga", 0.75, 0.5, 0.1742], ["As", 0.125, 0.125, 0.1306], ["As", 0.375, 0.375, 0.1306], ["As", 0.125, 0.625, 0.1306], ["As", 0.375, 0.875, 0.1306], ["As", 0.625, 0.125, 0.1306], ["As", 0.875, 0.375, 0.1306], ["As", 0.625, 0.625, 0.1306], ["As", 0.875, 0.875, 0.1306], ["Ga", 0.0096, 0.9926, 0.0878], ["Ga", 0.2504, 0.247, 0.087], ["Ga", 0.0, 0.5087, 0.0835], ["Ga", 0.2477, 0.7491, 0.0893], ["Ga", 0.5044, 0.0058, 0.084], ["Ga", 0.7488, 0.2477, 0.0895], ["Ga", 0.5085, 0.4938, 0.0893], ["Ga", 0.7551, 0.7486, 0.0838], ["As", 0.141, 0.3851, 0.0419], ["As", 0.3737, 0.1314, 0.0401], ["As", 0.1359, 0.8712, 0.0411], ["As", 0.3832, 0.6281, 0.0517], ["As", 0.63, 0.3686, 0.0449], ["As", 0.8845, 0.1272, 0.0493], ["As", 0.6484, 0.8892, 0.0381], ["As", 0.8787, 0.6324, 0.0327], ["Ga", 0.9889, 0.274, 0.0094], ["Ga", 0.2779, 0.98, 0.9971], ["Ga", 0.0014, 0.7868, 0.989], ["Ga", 0.2878, 0.5014, 0.002], ["Ga", 0.4875, 0.2741, 0.9976], ["Ga", 0.8024, 0.008, 0.9942], ["Ga", 0.4908, 0.7689, 0.0109], ["Ga", 0.7597, 0.4748, 0.9971], ["Al", 0.7214, 0.5489, 0.6319], ["O", 0.978, 0.8407, 0.8669], ["Al", 0.09, 0.6014, 0.5095], ["Si", 0.2902, 0.1053, 0.7499], ["O", 0.5589, 0.3798, 0.7818], ["Al", 0.4332, 0.7982, 0.9319], ["O", 0.5001, 0.0115, 0.556], ["O", 0.0999, 0.2742, 0.5904], ["Si", 0.6322, 0.6926, 0.5043], ["O", 0.9376, 0.5889, 0.8707], ["N", 0.7654, 0.7738, 0.8387], ["Al", 0.2911, 0.838, 0.7294], ["O", 0.0033, 0.7417, 0.6587], ["O", 0.5994, 0.6472, 0.6349], ["Al", 0.071, 0.4908, 0.8692], ["N", 0.6294, 0.7708, 0.7663], ["Al", 0.8691, 0.6492, 0.546], ["Al", 0.7961, 0.5488, 0.7291], ["O", 0.3375, 0.8795, 0.5416], ["O", 0.8344, 0.2002, 0.665], ["O", 0.3527, 0.5568, 0.6586], ["Si", 0.2335, 0.8012, 0.5189], ["O", 0.441, 0.4804, 0.4999], ["O", 0.8766, 0.8137, 0.5593], ["Al", 0.0042, 0.2438, 0.4744], ["O", 0.4141, 0.5514, 0.586], ["O", 0.9873, 0.7127, 0.7918], ["Al", 0.9214, 0.7225, 0.8999], ["O", 0.1441, 0.1106, 0.758], ["O", 0.661, 0.4852, 0.9549], ["Al", 0.1176, 0.862, 0.6682], ["O", 0.3116, 0.1535, 0.704], ["Al", 0.9749, 0.2119, 0.554], ["Al", 0.7854, 0.266, 0.6187], ["O", 0.3666, 0.1937, 0.7785], ["Si", 0.0435, 0.0503, 0.9426], ["Si", 0.6204, 0.1036, 0.9296], ["O", 0.3048, 0.264, 0.4979], ["N", 0.7775, 0.5692, 0.7882], ["O", 0.4439, 0.3149, 0.6389], ["O", 0.0679, 0.2117, 0.6669], ["O", 0.5231, 0.1692, 0.9573], ["Al", 0.5152, 0.5235, 0.9494], ["O", 0.6034, 0.8291, 0.6934], ["Al", 0.9634, 0.1191, 0.6866], ["Si", 0.0985, 0.3235, 0.6384], ["Al", 0.7707, 0.9077, 0.58], ["O", 0.4953, 0.6789, 0.9628], ["Si", 0.9281, 0.9799, 0.8675], ["O", 0.0867, 0.3339, 0.7511], ["O", 0.6187, 0.2678, 0.6997], ["N", 0.4413, 0.8156, 0.6191], ["Al", 0.9474, 0.4575, 0.5889], ["O", 0.9891, 0.066, 0.5723], ["Al", 0.8219, 0.0762, 0.7817], ["Al", 0.1251, 0.9987, 0.5728], ["Al", 0.488, 0.8506, 0.5643], ["O", 0.7197, 0.9979, 0.7504], ["Al", 0.0712, 0.6694, 0.7468], ["N", 0.2345, 0.6558, 0.5305], ["O", 0.8367, 0.5715, 0.5957], ["O", 0.3944, 0.0495, 0.4778], ["O", 0.2896, 0.7668, 0.9163], ["Si", 0.6933, 0.6941, 0.8044], ["O", 0.8905, 0.181, 0.5065], ["O", 0.1922, 0.5623, 0.7416], ["O", 0.319, 0.3585, 0.5665], ["O", 0.606, 0.9628, 0.9249], ["Al", 0.3492, 0.4276, 0.6168], ["Al", 0.0104, 0.2242, 0.8679], ["Al", 0.9658, 0.5832, 0.6685], ["O", 0.4011, 0.8817, 0.9785], ["Al", 0.208, 0.2609, 0.5453], ["Al", 0.9216, 0.5819, 0.8157], ["O", 0.825, 0.8159, 0.7183], ["O", 0.6041, 0.6308, 0.4588], ["O", 0.95, 0.9514, 0.967], ["O", 0.4167, 0.4254, 0.727], ["O", 0.7062, 0.3779, 0.8503], ["Al", 0.3309, 0.5521, 0.7137], ["O", 0.9082, 0.9548, 0.4809], ["O", 0.7385, 0.0378, 0.5498], ["O", 0.1138, 0.8805, 0.534], ["O", 0.7511, 0.1266, 0.9554], ["Al", 0.8538, 0.2407, 0.9414], ["O", 0.4197, 0.4222, 0.9786], ["O", 0.1709, 0.9173, 0.6161], ["Al", 0.6137, 0.811, 0.636], ["N", 0.1062, 0.1297, 0.4559], ["O", 0.8668, 0.3537, 0.9786], ["Si", 0.7315, 0.2404, 0.8577], ["O", 0.2924, 0.4213, 0.8014], ["O", 0.9929, 0.1805, 0.9595], ["Si", 0.6981, 0.8661, 0.7339], ["Al", 0.1597, 0.4423, 0.7781], ["Al", 0.5862, 0.2807, 0.6468], ["O", 0.9935, 0.5305, 0.5447], ["O", 0.4688, 0.5274, 0.899], ["O", 0.8772, 0.3141, 0.5803], ["O", 0.6366, 0.8345, 0.5805], ["O", 0.2103, 0.5998, 0.9684], ["N", 0.0235, 0.0705, 0.8908], ["Al", 0.9656, 0.8534, 0.5162], ["O", 0.5373, 0.2481, 0.538], ["Al", 0.3278, 0.9327, 0.6324], ["N", 0.6775, 0.1182, 0.464], ["Al", 0.5471, 0.7016, 0.7252], ["Al", 0.6044, 0.1275, 0.5602], ["O", 0.9126, 0.3494, 0.4488], ["Si", 0.1893, 0.6703, 0.9262], ["O", 0.9139, 0.9794, 0.8136], ["Al", 0.3654, 0.0353, 0.5299], ["O", 0.7949, 0.767, 0.9245], ["Al", 0.8863, 0.8464, 0.6707], ["O", 0.1131, 0.5755, 0.4561], ["O", 0.7961, 0.9822, 0.8833], ["O", 0.0685, 0.3506, 0.8874], ["Al", 0.6606, 0.4622, 0.8105], ["Al", 0.7816, 0.2544, 0.7139], ["O", 0.176, 0.0267, 0.9565], ["Al", 0.4221, 0.3359, 0.5236], ["N", 0.9083, 0.1616, 0.7405], ["O", 0.2339, 0.0986, 0.5507], ["O", 0.6155, 0.562, 0.7198], ["O", 0.7266, 0.6158, 0.5284], ["O", 0.138, 0.7935, 0.726], ["O", 0.9707, 0.705, 0.5033], ["O", 0.8542, 0.2453, 0.8873], ["O", 0.7529, 0.1709, 0.8156], ["O", 0.539, 0.7794, 0.889], ["O", 0.8081, 0.584, 0.6744], ["O", 0.6941, 0.8119, 0.4868], ["Al", 0.7952, 0.0606, 0.4976], ["O", 0.2424, 0.8175, 0.4703], ["O", 0.962, 0.5806, 0.7242], ["Al", 0.3314, 0.2055, 0.656], ["O", 0.0489, 0.728, 0.9366], ["O", 0.0065, 0.2097, 0.8153], ["O", 0.7719, 0.8795, 0.6356], ["O", 0.0744, 0.2936, 0.5192], ["O", 0.9907, 0.9658, 0.6759], ["O", 0.1727, 0.5887, 0.887], ["O", 0.324, 0.9653, 0.7559], ["O", 0.3601, 0.081, 0.6268], ["O", 0.051, 0.494, 0.8134], ["O", 0.5866, 0.6034, 0.825], ["Al", 0.7003, 0.8568, 0.8937], ["Al", 0.3859, 0.595, 0.5342], ["Al", 0.4396, 0.653, 0.6264], ["O", 0.502, 0.7125, 0.5286], ["Si", 0.0409, 0.2085, 0.7672], ["Al", 0.4, 0.343, 0.7771], ["O", 0.3896, 0.7021, 0.7266], ["O", 0.6538, 0.1815, 0.6105], ["O", 0.6938, 0.3929, 0.6327], ["O", 0.2726, 0.8809, 0.6788], ["Al", 0.9065, 0.8218, 0.8174], ["N", 0.0206, 0.4534, 0.6393], ["Al", 0.5836, 0.4078, 0.728], ["O", 0.7634, 0.3962, 0.732], ["O", 0.2404, 0.3412, 0.6465], ["O", 0.6345, 0.1794, 0.8874], ["Al", 0.5207, 0.6375, 0.8712]]}, "definitions": "The barrier for holes is the channel's valence edge less the insulator's, and that for electrons is the insulator's conduction edge less the channel's. By our own rule, the glass's valence edge passes over one filled level for every 20 anions, which in oxides usually puts it 0.2 to 0.7 eV under the highest, and with nitrogen can put it further. Its conduction edge passes over up to as many empty levels that are spread over fewer than ten atoms.", "run_times": ["r²SCAN and HSE06 on the channel's crystal in our DFT code (8 atoms): 46 s on 16 vCPUs (Intel Xeon).", "melt, quench and vibrations of the glass with PET-MAD, 6 runs (126 atoms): 1,116 to 2,886 s each on 4 vCPUs (AMD EPYC, Intel Xeon).", "r²SCAN relaxation of the glass in our DFT code, 6 runs (126 atoms): 120 to 196 s each on 16 vCPUs (AMD EPYC, Intel Xeon).", "levels of the glass in our DFT code, once with HSE06 and twice with dielectric-dependent PBE0, 6 runs (126 atoms): 139 to 372 s each on 16 vCPUs (AMD EPYC).", "melt and quench of the insulator on the channel with PET-MAD, 10 runs (251 atoms): 688 to 3,510 s each on 16 vCPUs (AMD EPYC, Intel Xeon).", "r²SCAN relaxation of the stack in our DFT code, 10 runs (251 atoms): 150 to 389 s each on 16 vCPUs (AMD EPYC, Intel Xeon)."]}